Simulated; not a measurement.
{"formula": "FePd3", "space_group": "Pm-3m", "property": "relaxed structure and ground state", "method": {"name": "vdW-DF-cx", "program": "VASP 6.6.1", "in_general": "The crystal is relaxed with density functional theory in VASP, a plane-wave PAW code, using vdW-DF-cx, a nonlocal van der Waals functional, with spin. DFT starts from a learned potential's guess (PET-MAD or PET-OMat) where that lies near the starting structure, and from the starting structure too where the guess goes far. A few collinear magnetic orders are tried wherever a moment survives, and the relaxation keeps the starting symmetry unless such an order lowers it. All this is at 0 K, for perfectly ordered crystals, without zero-point energy, spin–orbit coupling or a Hubbard U. VASP gives the energies, forces and stresses, and our own optimiser moves the atoms and the cell, with the stress corrected for the finite cutoff.", "caveats": ["This functional's exchange is a GGA's, which makes a magnetic insulator's gap far too narrow, or closes it. In our test rev-vdW-DF2 gave NiCl₂ 1.0 eV, where HSE06 gave 4.2."]}, "notes": ["This functional's exchange is a GGA's, which makes a magnetic insulator's gap far too narrow, or closes it. In our test rev-vdW-DF2 gave NiCl₂ 1.0 eV, where HSE06 gave 4.2."], "structure": {"cell": {"a": 3.837}, "sites": [["Fe", "1a", 0, 0, 0], ["Pd", "3c", 0, 0.5, 0.5]], "relaxed_in": "vdW-DF-cx", "starting_structure": "a calculated one from the Materials Project", "before_relaxation": {"space_group": "Pm-3m", "cell": {"a": 3.865}, "sites": [["Fe", "1a", 0, 0, 0], ["Pd", "3c", 0, 0.5, 0.5]]}}, "values": {"volume_Å3_per_atom": 14.12, "density_g_per_cm3": 11.03, "formation_energy_eV_per_atom": -0.094, "band_gap_eV": 0.0, "magnetic_order": "ferromagnetic", "net_spin_moment_μB_per_formula_unit": 4.3, "largest_atomic_spin_moment_μB": 3.31}, "notes_on_the_results": {"notes": ["Relaxed FePd₃: space group Pm-3m, 4 atoms in the primitive cell, 14.12 Å³ per atom, 11.03 g/cm³", "Neighbours: Fe has 12 Pd at 2.71 Å [cuboctahedron]. Pd has 4 Fe at 2.71 Å and 8 Pd at 2.71 Å [cuboctahedron]. The shortest Fe–Fe distance is 3.84 Å.", "Formation energy: −0.094 eV per atom, from ferromagnetic bcc Fe (space group Im-3m) and fcc Pd (space group Fm-3m).", "Magnetism: ferromagnetic, with a net moment of 4.30 μB per formula unit (μ₀M = 0.887 T). The moments within atomic spheres, whose radii are about 0.4 of each atom's shortest bond and so grow with it, are Fe 3.31, Pd 0.36 μB.", "This is the lowest state found from seven collinear starts. On the structure relaxed from parallel spins, rougher runs with fewer k-points give the states these energies in meV per Fe, by the share of Fe–Fe pairs that are opposed: parallel, 0; 1/3 at 3.84 Å, +16.8; 2/3 at 3.84 Å, +51; 1/6 at 3.84 Å, +55; all at 3.84 Å, +109. With each relaxed and with the full k-points, the best other state lies 43 meV per Fe higher. The list leaves out the state without moments, which lies at +1356.", "Band gap (vdW-DF-cx): none, so it is a metal. The density of states at the Fermi level, averaged over about 0.1 eV, is 0.70 per eV per atom. Its spin polarisation is 46%, in favour of the minority spin."]}, "run_times": {"this_calculation": ["VASP, vdW-DF-cx single point, 12 runs: from 17 s (4 atoms, 500 k-points, light settings) to 14 min (8 atoms, 400 k-points, spin-polarised) on 16 vCPUs, summing to 36 min.", "VASP, vdW-DF-cx single point (16 atoms, 128 k-points, spin-polarised, light settings): 4.7 min on 32 vCPUs (Intel Xeon).", "The learned potential PET-OMat, finite-difference Hessian to precondition DFT's relaxation, 4 runs: from 9 s to 10 s (both of those: 8 atoms) on 4 vCPUs (AMD EPYC), summing to 39 s.", "VASP, vdW-DF-cx relaxation, 5 runs (spin-polarised, 3 steps): from 1.8 min (4 atoms, 500 k-points) to 19 min (8 atoms, 400 k-points) on 16 vCPUs, summing to 43 min.", "VASP, vdW-DF-cx single point with band energies (4 atoms, 2,048 k-points, bands at 85 k-points, spin-polarised): 98 s on 16 vCPUs (Intel Xeon).", "Together these used 24 vCPU-hours."]}}